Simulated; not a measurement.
{"formula": "Ba3CaTe4", "space_group": "Cmmm", "property": "orbital make-up of the electronic states", "method": {"name": "r²SCAN+rVV10, with Löwdin's projections of the states", "program": "our DFT code", "known_error": "In our tests on 61 crystals, our DFT code and VASP agreed within 0.05 eV on a centre and 1 point on a share nine times in ten, but another choice of orbitals often changes a share by 10 to 60% of itself, and typically moves a centre by 0.1 eV, or by 0.3 for an early metal's d and 0.7 for a metal's p."}, "notes": ["Our DFT code projects the states on free atoms' orbitals, made orthogonal by Löwdin's method, and our own script averages over energy, so counts and shares are approximate.", "A shell's centre is the mean energy of the middle 80% of its filled states, over all its element's atoms, and its marks are the means around their 10% and 90% points. Its count includes its share of the bonds, so a formally empty shell has one too.", "Energies are from the valence-band top, and states are counted down to −17 eV. A shell may have gaps between its marks, so its centre is a mean and needn't be a level. Weight in a distant band can pull a mark far out, and the centre too.", "The shares of the highest filled and the lowest empty state are means over any states that are degenerate with them. Those within 0.3 eV can differ, since a flatter band nearby can outweigh that state.", "The rest of the states lies in shells that aren't named, such as most elements' outer s, or in no orbital, as between the atoms. Most metals' empty p shells aren't projected on, so their neighbours' counts and shares take in part of that weight.", "The empty d shells of Ba and Ca are projected on for the shares, and not for the counts.", "The d shells of Ba and Ca are wide enough to take in part of the neighbours' states, so their weight in the filled states can be too high.", "These states are calculated without spin–orbit coupling, which would split Ba 5p and Te 5p.", "The remaining notes are on the crystal's structure and ground state.", "The gap in r²SCAN+rVV10 is typically 20 to 30% too narrow, by our tests.", "With spin–orbit coupling a gap in r²SCAN+rVV10 is usually too narrow, so it needn't be nearer the real one than the gap without."], "values": {"filled_shells": {"Ba 5p": {"electrons_per_atom": 6.0, "centre_eV": -12.57, "lower_mark_eV": -12.9, "upper_mark_eV": -11.9}, "Te 5s": {"electrons_per_atom": 1.9, "centre_eV": -9.46, "lower_mark_eV": -10.3, "upper_mark_eV": -9.2}, "Te 5p": {"electrons_per_atom": 5.4, "centre_eV": -1.12, "lower_mark_eV": -2.0, "upper_mark_eV": -0.5}}, "shares_within_0.3_eV_of_the_valence_band_top_percent": {"Te 5p": 91, "Ba 5d": 6, "Ca 3d": 1, "the rest": 3}, "shares_within_0.3_eV_of_the_conduction_band_bottom_percent": {"Ba 5d": 80, "Ca 3d": 14, "Te 5p": 3, "the rest": 4}, "shares_of_the_highest_filled_state_percent": {"Te 5p": 97, "the rest": 3}, "shares_of_the_lowest_empty_state_percent": {"Ba 5d": 82, "Ca 3d": 14, "Te 5p": 1, "the rest": 3}}, "structure": {"cell": {"a": 9.707, "b": 13.72, "c": 4.851}, "sites": [["Ba", "2a", 0, 0, 0], ["Ba", "4f", 0.25, 0.25, 0.5], ["Ca", "2b", 0.5, 0, 0], ["Te", "4h", 0.2665, 0, 0.5], ["Te", "4i", 0, 0.2587, 0]], "relaxed_in": "r²SCAN+rVV10", "starting_structure": "a calculated one from the Alexandria database"}, "ground_state": {"method": "r²SCAN+rVV10", "program": "our DFT code", "energy_above_hull_meV_per_atom": 35, "magnetic_order": "none"}, "notes_on_the_results": {"notes": ["The highest energy at which Ba 5p holds most of the states is −12.30 eV, and the next band begins 2.30 eV above that."]}, "run_times": {"this_property": ["Our DFT code, r²SCAN+rVV10 single point with density of states, 2 runs (8 atoms, 80 k-points, 588-point k-mesh for the density of states): 26 to 28 s each on 16 vCPUs (AMD EPYC).", "Of these, the runs added for the analysis of the shells (methods run: r²SCAN+rVV10) used 7.5 vCPU-minutes.", "Of these, the runs added for the analysis of the band edges (methods run: r²SCAN+rVV10) used 6.9 vCPU-minutes.", "A calculation may also rest on runs that weren't added for it."]}}